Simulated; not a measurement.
{"formula": "Dy2S3", "space_group": "Pnma", "property": "phonon spectrum", "method": {"name": "harmonic phonons by finite displacements in r²SCAN", "program": "Our DFT code for the forces and phonopy 4.13 for the interpolation, with our own scripts for the force constants and sums", "known_error": "In our tests of r²SCAN on insulators without moments, the highest optical frequency at Γ, without any longitudinal shift, was typically 1.3% from the measured one (91 crystals) and the entropy at 298 K 1.2% (62), with nine in ten within about 6 and 4%, but one soft polar mode was 30% too low."}, "notes": ["The force constants are from frozen waves at 8 distinct wavevectors, on a superlattice that is at least 7 Å across.", "The LO–TO splitting is from Born charges and ε∞ found by perturbation theory in our DFT code with r²SCAN.", "On a superlattice under 10 Å across the displacements may be off by 5% or more, since it has few of the long waves on which they rest.", "The sums over the modes are given whether or not the crystal survives to each temperature, and leave out anharmonicity and thermal expansion.", "The sums also lack the part of the 4f electrons that are held in the core.", "An instability between the calculated wavevectors could be missed, as could a weak one to a uniform strain.", "The Debye temperature is that of a Debye spectrum with the same mean frequency, and can lie far from the usual one, which rests on the sound waves.", "The dispersion's lines are in the reciprocal axes of the conventional cell, and run from Γ up to the wave that doubles the primitive cell. A point with * is interpolated, which is least sure for the lowest branches, and can make a real mode imaginary. At ζ = 0 the longitudinal modes have their shift for that direction. On a superlattice under 10 Å across, a low mode with * can be off by half or more, as one was in our test of HfVGe.", "Wavevectors q are in the reciprocal axes of the conventional cell.", "Our tests of these vibrations against measurement had no crystal with a partly filled 4f shell in the core.", "The remaining notes are on the crystal's structure and ground state.", "A real form can lie above another if it is made at high pressure or temperature. DFT can also misrank two forms, as r²SCAN puts rutile above anatase, and hcp Co above bcc.", "Dy is calculated as trivalent, with its 4f electrons held in the core, so their moment and levels are left out. Its PAW file is pslibrary's, regenerated with an added f projector that was set by agreement with VASP."], "caution": "The crystal's structure or ground state is in some doubt; see the notes after the results.", "structure": {"cell": {"a": 7.303, "b": 3.876, "c": 15.158}, "sites": [["Dy", "4c", 0.1392, 0.25, 0.2049], ["Dy", "4c", 0.2661, 0.25, 0.9575], ["S", "4c", 0.0105, 0.25, 0.3927], ["S", "4c", 0.1521, 0.25, 0.7816], ["S", "4c", 0.377, 0.25, 0.5679]], "relaxed_in": "r²SCAN", "starting_structure": "a measured one from the Crystallography Open Database"}, "values": {"has_imaginary_modes": false, "highest_frequency_cm-1": 350, "optical_frequencies_at_gamma_cm-1": [42, 49, 55, 56, 66, 77, 77, 78, 78, 83, 84, 88, 91, 92, 98, 110, 114, 125, 141, 142, 143, 168, 185, 196, 197, 198, 199, 199, 201, 203, 208, 208, 209, 219, 222, 227, 227, 231, 235, 237, 237, 242, 246, 249, 249, 256, 259, 263, 266, 296, 299, 302, 308, 316, 332, 350, 350], "frequencies_at_zone_boundary_cm-1": {"q = (0, 0, 1/2)": [27, 27, 28, 28, 48, 48, 61, 61, 70, 70, 80, 80, 87, 87, 87, 87, 92, 92, 118, 118, 136, 136, 145, 145, 183, 183, 192, 192, 200, 200, 203, 203, 204, 204, 209, 209, 225, 225, 231, 231, 233, 233, 240, 240, 249, 249, 249, 249, 260, 260, 280, 280, 302, 302, 306, 306, 327, 327, 350, 350], "q = (1/2, 0, 1/2)": [45, 45, 58, 58, 58, 58, 65, 65, 70, 70, 80, 80, 82, 82, 98, 98, 105, 105, 106, 106, 130, 130, 131, 131, 169, 169, 174, 174, 198, 198, 203, 203, 204, 204, 214, 214, 225, 225, 231, 231, 237, 237, 242, 242, 253, 253, 254, 254, 263, 263, 268, 268, 286, 286, 308, 308, 345, 345, 345, 345], "q = (1/2, 0, 0)": [46, 46, 56, 56, 59, 59, 69, 69, 72, 72, 75, 75, 84, 84, 91, 91, 103, 103, 115, 115, 123, 123, 137, 137, 168, 168, 176, 176, 197, 197, 202, 202, 204, 204, 216, 216, 224, 224, 233, 233, 236, 236, 242, 242, 253, 253, 254, 254, 262, 262, 268, 268, 285, 285, 310, 310, 343, 343, 346, 346], "q = (0, 1/2, 0)": [70, 70, 81, 81, 83, 83, 84, 84, 86, 86, 92, 92, 97, 97, 98, 98, 112, 112, 136, 136, 143, 143, 157, 157, 176, 176, 191, 191, 197, 197, 202, 202, 213, 213, 218, 218, 219, 219, 230, 230, 241, 241, 248, 248, 265, 265, 266, 266, 277, 277, 283, 283, 296, 296, 313, 313, 321, 321, 324, 324], "q = (0, 1/2, 1/2)": [71, 71, 80, 80, 83, 83, 84, 84, 88, 88, 94, 94, 94, 94, 98, 98, 111, 111, 138, 138, 142, 142, 157, 157, 180, 180, 184, 184, 199, 199, 205, 205, 211, 211, 214, 214, 220, 220, 233, 233, 244, 244, 245, 245, 266, 266, 268, 268, 272, 272, 286, 286, 297, 297, 313, 313, 321, 321, 324, 324], "q = (1/2, 1/2, 0)": [75, 75, 75, 75, 79, 79, 79, 79, 90, 90, 90, 90, 94, 94, 94, 94, 128, 128, 128, 128, 150, 150, 150, 150, 189, 189, 189, 189, 202, 202, 202, 202, 214, 214, 214, 214, 230, 230, 230, 230, 241, 241, 241, 241, 259, 259, 259, 259, 279, 279, 279, 279, 306, 306, 306, 306, 323, 323, 323, 323], "q = (1/2, 1/2, 1/2)": [76, 76, 76, 76, 79, 79, 79, 79, 90, 90, 90, 90, 94, 94, 94, 94, 128, 128, 128, 128, 150, 150, 150, 150, 188, 188, 188, 188, 202, 202, 202, 202, 214, 214, 214, 214, 235, 235, 235, 235, 237, 237, 237, 237, 258, 258, 258, 258, 280, 280, 280, 280, 305, 305, 305, 305, 323, 323, 323, 323]}, "dispersion_cm-1": {"(ζ, 0, 0)": {"ζ = 0": [0, 0, 0, 42, 49, 55, 56, 68, 77, 77, 78, 79, 83, 84, 88, 91, 92, 98, 110, 115, 125, 141, 142, 143, 168, 196, 197, 198, 198, 199, 201, 203, 205, 208, 209, 219, 222, 227, 227, 231, 235, 237, 237, 242, 246, 249, 249, 256, 259, 260, 263, 277, 296, 299, 302, 316, 323, 335, 350, 350], "ζ = 1/4*": [28, 31, 43, 49, 56, 57, 61, 64, 72, 73, 79, 81, 82, 83, 87, 91, 103, 104, 106, 118, 119, 135, 141, 142, 168, 176, 179, 191, 197, 200, 201, 202, 206, 212, 214, 214, 219, 228, 232, 234, 236, 238, 239, 239, 246, 251, 252, 255, 260, 261, 267, 274, 288, 292, 304, 312, 334, 340, 348, 349], "ζ = 1/2": [46, 46, 56, 56, 59, 59, 69, 69, 72, 72, 75, 75, 84, 84, 91, 91, 103, 103, 115, 115, 123, 123, 137, 137, 168, 168, 176, 176, 197, 197, 202, 202, 204, 204, 216, 216, 224, 224, 233, 233, 236, 236, 242, 242, 253, 253, 254, 254, 262, 262, 268, 268, 285, 285, 310, 310, 343, 343, 346, 346]}, "(0, ζ, 0)": {"ζ = 0": [0, 0, 0, 42, 49, 55, 56, 66, 77, 78, 78, 79, 83, 84, 88, 91, 92, 98, 110, 114, 125, 141, 142, 143, 168, 185, 196, 197, 199, 199, 200, 201, 203, 208, 209, 219, 222, 227, 227, 231, 235, 237, 237, 239, 246, 249, 249, 256, 259, 263, 266, 296, 299, 302, 308, 316, 321, 332, 350, 350], "ζ = 1/4*": [52, 56, 60, 66, 67, 76, 76, 81, 81, 90, 95, 96, 99, 106, 108, 113, 117, 117, 118, 119, 123, 125, 127, 130, 173, 176, 182, 187, 188, 194, 203, 205, 210, 211, 217, 219, 223, 224, 235, 240, 243, 248, 251, 253, 253, 262, 263, 264, 268, 269, 270, 287, 288, 289, 306, 317, 319, 323, 336, 336], "ζ = 1/2": [70, 70, 81, 81, 83, 83, 84, 84, 86, 86, 92, 92, 97, 97, 98, 98, 112, 112, 136, 136, 143, 143, 157, 157, 176, 176, 191, 191, 197, 197, 202, 202, 213, 213, 218, 218, 219, 219, 230, 230, 241, 241, 248, 248, 265, 265, 266, 266, 277, 277, 283, 283, 296, 296, 313, 313, 321, 321, 324, 324]}, "(0, 0, ζ)": {"ζ = 0": [0, 0, 0, 42, 49, 55, 56, 66, 77, 77, 78, 79, 83, 84, 88, 91, 92, 98, 114, 119, 125, 141, 142, 148, 181, 185, 196, 197, 198, 199, 199, 201, 203, 208, 208, 209, 222, 227, 227, 231, 235, 237, 237, 242, 246, 249, 249, 256, 258, 263, 266, 291, 299, 302, 308, 310, 316, 332, 350, 350], "ζ = 1/4*": [14, 14, 25, 38, 40, 57, 62, 62, 71, 75, 79, 81, 82, 86, 86, 88, 95, 96, 115, 119, 129, 140, 142, 147, 182, 185, 193, 194, 199, 200, 201, 203, 203, 206, 209, 209, 223, 227, 229, 231, 233, 237, 238, 241, 246, 249, 249, 253, 259, 261, 272, 288, 300, 304, 306, 307, 321, 331, 350, 350], "ζ = 1/2": [27, 27, 28, 28, 48, 48, 61, 61, 70, 70, 80, 80, 87, 87, 87, 87, 92, 92, 118, 118, 136, 136, 145, 145, 183, 183, 192, 192, 200, 200, 203, 203, 204, 204, 209, 209, 225, 225, 231, 231, 233, 233, 240, 240, 249, 249, 249, 249, 260, 260, 280, 280, 302, 302, 306, 306, 327, 327, 350, 350]}}, "density_of_states": {"bin_width_cm-1": 20, "percent_of_modes": [0, 1, 3, 9, 12, 6, 7, 2, 4, 6, 10, 8, 9, 8, 4, 4, 5, 1]}, "mean_frequency_cm-1": 187, "mean_frequency_by_element_cm-1": {"Dy": 106, "S": 240}, "debye_temperature_of_the_mean_frequency_K": 358, "widest_gap_cm-1": 11, "branch_groups": [{"branches": 24, "range_cm-1": [0, 157], "kinetic_energy_percent": {"Dy": 92}}, {"branches": 36, "range_cm-1": [168, 350], "kinetic_energy_percent": {"S": 94}}], "zero_point_energy_meV_per_atom": 34.7, "vibrational_free_energy_meV_per_atom": {"50 K": 34, "100 K": 31, "200 K": 13, "298 K": -15, "600 K": -143, "1000 K": -373}, "vibrational_entropy_J_per_K_mol_atoms": {"50 K": 3.3, "100 K": 10.4, "200 K": 22.9, "298 K": 31.8, "600 K": 48.5, "1000 K": 61.1}, "isochoric_heat_capacity_J_per_K_mol_atoms": {"50 K": 6.5, "100 K": 14.4, "200 K": 21.1, "298 K": 23.1, "600 K": 24.5, "1000 K": 24.8}, "isochoric_specific_heat_at_298_K_J_per_g_K": 0.274, "mean_on_site_force_constant_N_per_m": {"Dy": 130, "S": 115}, "rms_displacement_along_one_axis_at_298_K_Å": {"Dy": 0.081, "S": 0.082}, "rms_displacement_along_one_axis_at_0_K_Å": {"Dy": 0.034, "S": 0.049}, "rms_displacement_by_axis_at_298_K_Å": {"Dy": {"a": 0.085, "b": 0.072, "c": 0.084}, "S": {"a": 0.083, "b": 0.081, "c": 0.082}}}, "measured": ["Measured: Debye temperature 370 K (α)."], "ground_state": {"method": "r²SCAN", "program": "our DFT code", "energy_above_hull_meV_per_atom": 13, "magnetic_order_without_4f_moments": "none"}, "notes_on_the_results": {"notes": ["The optical frequencies at Γ are without the shift of the longitudinal modes, which takes none above the highest.", "The zone's boundary is listed only where a wave doubles the cell. The softest mode there has 81% of its kinetic energy on Dy and 19% on S, and moves the atoms mostly along a. Dy moves furthest.", "The remaining notes are on the crystal's structure and ground state.", "The crystal lies 13 meV per atom above another structure of this formula, one built by analogy with a form of Tm₂S₃, in space group Ia-3.", "At its size, the gap in r²SCAN is typically 20 to 40% too narrow, by our tests, and can be under half the real one."]}, "run_times": {"this_property": ["Our DFT code, r²SCAN single point (20 atoms, 64 k-points): 34 s on 4 vCPUs (AMD EPYC).", "Our DFT code, r²SCAN single point, 82 runs: from 16 s (20 atoms, 64 k-points) to 76 s (40 atoms, 32 k-points) on 16 vCPUs (AMD EPYC), summing to 53 min.", "Our DFT code, r²SCAN DFPT permittivity and Born charges with their ground state (20 atoms, 48 k-points, 384-point k-mesh for the field's response in a reduced basis): 3.3 min on 16 vCPUs (AMD EPYC).", "phonopy, phonon spectrum and thermal properties from given force constants (20 atoms): 4 s on 4 vCPUs (AMD EPYC).", "phonopy, phonon density of states from given force constants (20 atoms): 3 s on 4 vCPUs (AMD EPYC).", "phonopy, phonon dispersion from given force constants (20 atoms): 2 s on 4 vCPUs (AMD EPYC).", "Together these used 15 vCPU-hours."]}}